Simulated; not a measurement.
{"formula": "C12H8CdN10S2", "space_group": "Aea2", "property": "refractive index and optical absorption", "method": {"name": "r²SCAN+rVV10 by independent particles, moved to HSE06's gap, without excitons, local fields, phonons or spin–orbit coupling", "program": "dft", "known_error": "In our tests on 54 crystals with direct gaps over 1.2 eV, it missed the refractive index measured below the gap by 3% on average, while Abbe numbers were about a quarter too high, and absorption near the edge was often only half the measured."}, "notes": ["Local fields would lower the index and the absorption most for light polarised perpendicular to its layers. In our tests on four layered semiconductors, that index less the one within the layers was 0.2 to 0.6 too high, so a large birefringence may be half the real one, and a small one many times too small or of the wrong sign.", "The onsets share the error of HSE06's gap. In our tests on 150 semiconductors to which it gave 1 to 4 eV, HSE06 missed the measured gap by 0.3 eV on average, and was up to about 1 eV too narrow in ionic ones.", "Coordinates of k are in the reciprocal axes of the conventional cell.", "The remaining notes are on the crystal's structure and ground state.", "The gap in r²SCAN+rVV10 is typically 20 to 30% too narrow, by our tests."], "structure": {"cell": {"a": 8.425, "b": 18.765, "c": 10.245}, "sites": [["Cd", "4a", 0, 0, -0.0037], ["C", "8b", 0.1179, 0.178, 0.165], ["C", "8b", 0.1682, 0.2403, 0.221], ["C", "8b", 0.191, 0.3987, 0.0097], ["C", "8b", 0.2031, 0.1186, 0.8096], ["C", "8b", 0.2178, 0.2379, 0.8209], ["C", "8b", 0.2498, 0.0123, 0.752], ["N", "8b", 0.1533, 0.1782, 0.8653], ["N", "8b", 0.1562, 0.0497, 0.1739], ["N", "8b", 0.1625, 0.0509, 0.8355], ["N", "8b", 0.1696, 0.4065, 0.5093], ["N", "8b", 0.1853, 0.1178, 0.2107], ["H", "8b", 0.0307, 0.1724, 0.0881], ["H", "8b", 0.1183, 0.2904, 0.1885], ["H", "8b", 0.1771, 0.2867, 0.8668], ["H", "8b", 0.2455, 0.4549, 0.2471], ["S", "8b", 0.0015, 0.3862, 0.0109]], "relaxed_in": "r²SCAN+rVV10", "starting_structure": "a measured one from the Crystallography Open Database"}, "values": {"refractive_index_at_long_wavelengths": 1.82, "electronic_permittivity": 3.33, "refractive_index_at_589_nm": 1.88, "refractive_index_at_589_nm_by_polarisation": {"along a": 1.96, "along b": 1.95, "along c": 1.71}, "birefringence_at_long_wavelengths": 0.223, "birefringence_at_589_nm": 0.247, "abbe_number": 22, "onset_of_direct_absorption_at_1_per_μm_eV": 3.58, "onset_above_band_gap_eV": 0.33, "onset_of_direct_absorption_at_10_per_μm_eV": 4.78, "direct_absorption_at_589_nm_per_μm": 0, "efficiency_of_an_ideal_solar_cell_0.5_μm_thick_by_direct_absorption_percent": 1.1}, "ground_state": {"method": "r²SCAN+rVV10", "program": "dft", "energy_above_hull_meV_per_atom": 256, "magnetic_order": "none"}, "notes_on_the_results": {"notes": ["Every transition is moved up by 0.81 eV, which makes the least direct gap 3.32 eV, as in HSE06. The band gap in HSE06 is 3.25 eV, and without phonons nothing is absorbed between the two.", "The transition across r²SCAN+rVV10's least direct gap, at the zone-boundary point k = (0, 1, 0), is weak: its Kane energy 2|p|²/m is 0.03 eV, as a mean over polarisations (0.06 along a, 0.03 along b and 0.00 along c). That is summed over the 2 transitions within about 0.03 eV of the lowest. The first transition at that point whose mean Kane energy is 1 eV or more lies 1.81 eV higher.", "Some polarisation reaches 1 per μm at 3.54 eV, and at 3.63 eV all of them do, a spread of 0.09 eV. By axis, it is first reached at 3.54 eV along a, 3.56 eV along b and 3.63 eV along c.", "Up to 10 eV, the mean ε₂, smoothed by 0.1 eV, has peaks of 7.2 at 6.5 eV and 1.7 at 7.9 eV."]}, "run_times": {"this_property": ["HSE06 single point with band energies (66 atoms, 12 k-points, bands at 3 k-points): 44 s on 32 vCPUs (AMD EPYC).", "r²SCAN+rVV10 single point with independent-particle optics (66 atoms, 24 k-points, 12-point k-mesh for the optics, 319 bands, k·p interpolation between the k-points): 68 s on 16 vCPUs (AMD EPYC).", "r²SCAN+rVV10 single point with independent-particle optics (66 atoms, 24 k-points, 1 k-point for the optics, 98 empty bands): 45 s on 16 vCPUs (AMD EPYC).", "Together these used 54 vCPU-minutes."]}}